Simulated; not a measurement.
{"title": "On bare monoclinic HfO₂(-111), one Hf atom takes 2 dmae", "sort": "removal by an acid", "process": "A model of a step in thermal atomic layer etching. Materials and reagents are varied systematically, so this pair needn't be a known or workable etch.", "surface": "bare monoclinic HfO₂(-111). The reacting atom is one of the top Hf atoms, chosen for its low coordination. It starts with 6 O as neighbours.", "notation": "Each energy is that of its equation's right side less the left, so it's negative where energy is released. What isn't in square brackets is a gas. dmae is 2-dimethylaminoethoxide.", "series": [{"series": "On oxides, a metal atom takes 2 dmae", "what_changes": "the surface", "here": "bare monoclinic HfO₂(-111)"}, {"series": "On bare monoclinic HfO₂(-111), one Hf atom takes 2 of an anionic ligand", "what_changes": "the ligand", "here": "dmae"}, {"series": "On bare monoclinic HfO₂(-111), one Hf atom takes one dmae after another", "what_changes": "their number", "here": 2}], "method": {"slab": "The slab was cut from the bulk crystal, with 3 trilayers, of which the lowest is held. Its back is bare and relaxed. For this record DFT relaxed all but the 36 held atoms of the slab's 108 (Hf₃₆O₇₂), in a periodic cell of 11.87 by 12.09 Å at 114° (1.31 nm²) that is 27.5 Å high.", "dft": "Plane-wave PAW DFT in our DFT code, with a cutoff of 570 eV (around which the plane waves fade out), the Γ point alone, Gaussian smearing of 0.02 eV and a dipole correction. Each gas is one molecule in a box, at the same cutoff. Structures were converged on r²SCAN+rVV10's own forces, to 0.03 eV/Å unless a doubt says otherwise, by our optimiser, in which a learned potential only chooses the next point. Each energy is then a single point with a search for lower electronic states, magnetic ones included. The values in HSE06-D3(BJ), rev-vdW-DF2, RPBE and ωB97M-V are such single points on r²SCAN+rVV10's structures, and not those methods' own minima or saddles. RPBE has no dispersion term, so can put a state that dispersion binds, as it does a large adsorbed molecule, far too high.", "search": "Each changed surface was searched with the potential PET-MAD-S 1.6, learned from r²SCAN without spin, with D3(BJ) added, in 480 to 864 relaxations from random starts, short hot dynamics, ligands placed anew, hops of anions and hops of protons. Only forms in which every ligand is whole and bonded to the reacting atom, and no other metal atom has moved by over 1.6 Å, were counted. Those counts include a deeper search, from new starts and with more moves of anions, for the surface with 1 dmae on its Hf atom and 1 H on its O atoms and the surface with 2 dmae on its Hf atom and 2 H on its O atoms. For the surface with 1 dmae on its Hf atom and 1 H on its O atoms, DFT also relaxed a form that was found from another start, or on the matching slab of Zr. More starts were then made from these states' forms and their relatives' (with other ligands, or more or fewer, on this slab or a like one), and most were first relaxed and ranked with a second learned potential. Such a start led DFT to the given form of [the surface with 2 dmae on its Hf atom and 2 H on its O atoms]. This record's counts and times leave out that ranking, and the starts that weren't kept. Molecules' shapes and spins were searched with the learned potential OrbMol-v2. DFT relaxed the lowest one or few of each, and its own lowest is given. A lower form may exist."}, "known_errors": ["This sort missed our check against whether acetylacetone etches oxide powders continuously, a little or not at all, which tests only an order. Over 9 cases, the energy of an atom's whole removal from one flat face in r²SCAN+rVV10 put 7 of 20 like pairs (35%) in the measured order, where the mark was 75% and chance gives 50%. So these energies alone don't tell which oxides an acid etches. No other acid was tested. Split afterwards, 4 of 6 pairs of one valence were right, but only 3 of the other 14. The likely reason is that these energies lack the entropy of the gas that is used up, and so favour a metal that takes more ligands.", "A search with twice the effort and another seed led DFT to a form of one of the changed surfaces over 0.1 eV lower in 11 of 46 repeated cases (by up to 1.33 eV). Those repeats were made without any deeper search. On halides, slabs with 1.5 to 2.1 times the atoms changed 12 cases' energies by 0.076 eV on average (2.1% of their mean size), and by at most 0.22. VASP, on the same structures and where it found the same total moments, changed 26 cases' energies by 0.035 eV on average (1.3% of their mean size), and by at most 0.18. A finer k-mesh changed 24 cases' energies by 0.007 eV on average (0.2% of their mean size), and by at most 0.08.", "With two or more ligands on the atom, one search alone can miss a far lower form. ", "Molecules and crystals passed our check of the changes between like cases, against measured or tabulated enthalpies, which include the vibrations that these energies lack. r²SCAN+rVV10's mean errors, with their shares of the enthalpies' mean size, were 0.17 eV (5%) for 19 sublimations of halides, 0.10 eV (9%) for 13 gaseous dimers and adducts, 0.31 eV (33%) for 9 gas reactions that each exchange two to four F for Cl (half of it from InF₃ alone) and 0.33 eV (35%) for 4 reactions that form gaseous acetylacetonates. In the first two groups its values mostly lie above the enthalpies. On r²SCAN+rVV10's structures the four shares were 4, 8, 50 and 52% in HSE06-D3(BJ); 11, 10, 39 and 46% in rev-vdW-DF2; 43, 42, 41 and 53% in RPBE; 4, 5, 35 and 24% in ωB97M-V.", "Energies are electronic ones, extrapolated to no smearing, with no zero-point, thermal or entropy terms and no spin–orbit coupling. They hold for this slab and coverage, and the slab's size wasn't varied for this case.", "These are differences between minima. No barrier was calculated, nor any decomposition of the ligands, and each gas is the one written molecule, though some would condense or form larger ones."], "doubts": ["Some of these results are doubtful; see the notes after them."], "values": [{"quantity": "energy to take up the last ligand from its acid", "definition": "[the surface with 1 dmae on its Hf atom and 1 H on its O atoms] + Hdmae → [the surface with 2 dmae on its Hf atom and 2 H on its O atoms]", "eV": {"r²SCAN+rVV10": -2.11, "HSE06-D3(BJ)": -2.12, "rev-vdW-DF2": -1.69, "ωB97M-V": -2.22}}], "notes": ["With 1 dmae, 1 of the surface's own O has changed site. That state's energy includes this, on which the methods can differ much.", "In the search for the surface with 2 dmae on its Hf atom and 2 H on its O atoms, the learned potential met a form 0.17 eV below the given one, in which a ligand was no longer bonded to the reacting atom, and which DFT didn't calculate. That form was passed over, so the state may be metastable.", "With 2 dmae, 1 of the surface's own O has changed site. That state's energy includes this, on which the methods can differ much."], "states": {"about": "All of these are r²SCAN+rVV10's, unless a key names another method. An atom's number is its place in the cell, and a bonded neighbour is any atom within about 1.3 times the sum of the covalent radii. A slab's gap and edges are those of the whole thin slab at its k-points, surface states and underside included, so they aren't the material's own. The dipole is the whole cell's, and is positive where its positive end is on top. Numbers differ from state to state. Positions are those of the reacting atom, its ligands and their bonded neighbours, or of the atoms around a vacancy, with the vacuum along +z.", "each": [{"state": "the starting surface", "formula": "Hf₃₆O₇₂", "bonded_neighbours_Å": {"Hf99": "O106 1.97, O75 1.99, O96 2.11, O78 2.24, O102 2.26, O105 2.26"}, "bonds_that_tie_it_to_the_surface_Å": {"Hf99": [1.97, 1.99, 2.11, 2.24, 2.26, 2.26]}, "bader_charges_e": {"Hf99": 2.69}, "gap_eV": {"r²SCAN+rVV10": 4.56, "HSE06-D3(BJ)": 5.67}, "band_edges_from_the_vacuum_eV": {"r²SCAN+rVV10": {"highest_filled": -6.86, "lowest_empty": -2.3}, "HSE06-D3(BJ)": {"highest_filled": -7.54, "lowest_empty": -1.87}}, "dipole_e_Å": 0.0, "positions_Å": "O75 -0.26 2.71 12.28; O78 -3.05 3.57 12.62; O96 0.09 5.15 13.83; Hf99 -1.19 3.47 13.87; O102 -2.40 1.60 14.22; O105 -2.34 5.36 14.33; O106 0.33 2.60 14.77"}, {"state": "the surface with 1 dmae on its Hf atom and 1 H on its O atoms", "formula": "Hf₃₆C₄H₁₁NO₇₃", "other_starts_relaxed_by_dft_lie_higher_by_eV": [0.19, 0.25, 0.36, 0.53, 0.57], "bonded_neighbours_Å": {"Hf99": "O75 2.05, O96 2.11, O78 2.14, O105 2.17, O109 2.19, O102 2.28, N112 2.43", "H125": "O106 0.96"}, "bonds_that_tie_it_to_the_surface_Å": {"Hf99": [2.05, 2.11, 2.14, 2.17, 2.28]}, "ligands'_bonds_to_metal_atoms_Å": ["dmae: O109–Hf82 2.13, O109–Hf99 2.19, N112–Hf99 2.43"], "rise_from_its_starting_place_Å": 0.04, "bader_charges_e": {"Hf99": 2.72, "O109": -1.26, "N112": -1.08, "sum over the ligands": -0.62}, "gap_eV": {"r²SCAN+rVV10": 4.52, "HSE06-D3(BJ)": 5.58}, "dipole_e_Å": 0.79}, {"state": "the surface with 2 dmae on its Hf atom and 2 H on its O atoms", "formula": "Hf₃₆C₈H₂₂N₂O₇₄", "other_starts_relaxed_by_dft_lie_higher_by_eV": [0.23, 0.54, 0.55, 0.62, 0.62, 0.79], "bonded_neighbours_Å": {"Hf99": "O111 1.98, O96 2.07, O75 2.13, O78 2.17, O127 2.23, O105 2.26, O102 2.26", "H109": "O108 1.00", "H110": "O106 0.96"}, "bonds_that_tie_it_to_the_surface_Å": {"Hf99": [2.07, 2.13, 2.17, 2.26, 2.26]}, "ligands'_bonds_to_metal_atoms_Å": ["dmae: O111–Hf99 1.98, N114–Hf89 2.61", "dmae: O127–Hf82 2.11, O127–Hf99 2.23, N130–Hf88 2.51"], "rise_from_its_starting_place_Å": 0.1, "bader_charges_e": {"Hf99": 2.75, "O111": -1.26, "N114": -1.06, "O127": -1.26, "N130": -1.06, "sum over the ligands": -1.3}, "gap_eV": {"r²SCAN+rVV10": 4.51, "HSE06-D3(BJ)": 5.57}, "band_edges_from_the_vacuum_eV": {"r²SCAN+rVV10": {"highest_filled": -5.56, "lowest_empty": -1.05}, "HSE06-D3(BJ)": {"highest_filled": -6.26, "lowest_empty": -0.69}}, "dipole_e_Å": 0.94, "positions_Å": "O75 -0.25 2.52 12.39; O78 -3.05 3.57 12.70; Hf82 1.48 1.66 13.22; Hf88 1.98 5.61 13.46; Hf89 -4.24 1.97 13.48; O96 0.00 5.09 13.63; Hf99 -1.29 3.51 13.97; O102 -2.29 1.48 14.05; O105 -2.38 5.46 14.28; O106 -3.92 8.67 15.47; O108 -5.23 6.38 14.85; H109 -4.71 7.14 15.23; H110 -3.10 8.60 15.97; O111 -1.77 3.40 15.88; C112 -2.62 3.72 16.92; C113 -4.09 3.48 16.63; N114 -4.45 2.14 16.07; C115 -3.66 1.05 16.69; C116 -5.86 1.92 16.45; H117 -2.33 3.16 17.82; H118 -2.55 4.79 17.18; H119 -4.62 3.60 17.59; H120 -4.49 4.23 15.95; H121 -2.61 1.19 16.45; H122 -4.02 0.10 16.29; H123 -3.80 1.05 17.78; H124 -6.19 0.96 16.08; H125 -6.48 2.73 16.07; H126 -5.95 1.93 17.55; O127 0.63 2.75 14.82; C128 1.06 2.90 16.16; C129 2.08 4.01 16.40; N130 1.75 5.40 15.95; C131 0.44 5.81 16.49; C132 2.76 6.30 16.55; H133 0.18 3.06 16.78; H134 1.55 1.98 16.50; H135 2.25 4.03 17.49; H136 3.03 3.76 15.94; H137 -0.36 5.19 16.11; H138 0.28 6.86 16.22; H139 0.45 5.74 17.59; H140 2.61 7.32 16.17; H141 3.76 5.95 16.32; H142 2.64 6.33 17.64"}, {"state": "Hdmae", "formula": "C₄H₁₁NO", "bonded_neighbours_Å": {"H1": "O2 0.97"}, "bader_charges_e": {"H1": 0.57, "O2": -1.14, "N5": -1.05}}]}, "notes_on_the_results": {"doubts": ["In the surface with 2 dmae on its Hf atom and 2 H on its O atoms the ligands come within 2.6 Å of their periodic images, so its energy is that of a crowded layer."]}, "run_times": ["r²SCAN+rVV10 relaxation in our DFT code, with the learned potential PET-MAD choosing the steps, 15 runs (108 to 142 atoms): 40 to 294 s each on 16 vCPUs (AMD EPYC, AMD EPYC 9755, Intel Xeon, Intel Xeon 6975P-C).", "r²SCAN+rVV10 single point in our DFT code, with a search for lower electronic states, 15 runs (108 to 142 atoms): 88 to 461 s each on 16 vCPUs (AMD EPYC, AMD EPYC 9755, Intel Xeon, Intel Xeon 6975P-C).", "search for low forms with the learned potential PET-MAD and D3(BJ), 5 runs (111 to 142 atoms): 1,664 to 5,027 s each on 16 vCPUs (AMD EPYC, Intel Xeon).", "search for low forms with the learned potential PET-MAD and D3(BJ), 2 runs (108 to 111 atoms): 1,807 to 2,414 s each on 32 vCPUs (AMD EPYC).", "rev-vdW-DF2 single point in our DFT code, with a search for lower electronic states, 3 runs (108 to 142 atoms): 42 to 165 s each on 16 vCPUs (AMD EPYC, AMD EPYC 9755, Intel Xeon 6975P-C).", "RPBE single point in our DFT code, with a search for lower electronic states, 3 runs (108 to 142 atoms): 43 to 129 s each on 16 vCPUs (AMD EPYC, AMD EPYC 9755, Intel Xeon 6975P-C).", "HSE06-D3(BJ) single point in our DFT code, with a search for lower electronic states (108 atoms): 19 s on one H200.", "ωB97M-V single point in our DFT code, with a search for lower electronic states (108 atoms): 45 s on one H200.", "HSE06-D3(BJ) single point in our DFT code, with a search for lower electronic states, 2 runs (125 to 142 atoms): 24 s each on one H100.", "ωB97M-V single point in our DFT code, with a search for lower electronic states, 2 runs (125 to 142 atoms): 53 to 64 s each on one H100.", "search for a molecule's low forms with the learned potential OrbMol-v2 (17 atoms): 43 s on 8 vCPUs (AMD EPYC).", "r²SCAN+rVV10 relaxation of a molecule in our DFT code, with the learned potential OrbMol-v2 choosing the steps (17 atoms): 22 s on 16 vCPUs (AMD EPYC).", "r²SCAN+rVV10 single point of a molecule in our DFT code, with a search for lower electronic states (17 atoms): 51 s on 8 vCPUs (AMD EPYC).", "rev-vdW-DF2 single point of a molecule in our DFT code, with a search for lower electronic states (17 atoms): 31 s on 8 vCPUs (AMD EPYC).", "RPBE single point of a molecule in our DFT code, with a search for lower electronic states (17 atoms): 18 s on 8 vCPUs (AMD EPYC).", "HSE06-D3(BJ) single point of a molecule in our DFT code, with a search for lower electronic states (17 atoms): 17 s on one H200.", "ωB97M-V single point of a molecule in our DFT code, with a search for lower electronic states (17 atoms): 19 s on one H200."]}